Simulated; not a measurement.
{"formula": "CuGa5S8", "space_group": "P-42m", "property": "Seebeck coefficient against doping and temperature", "of": {"carriers": "holes"}, "method": {"name": "Boltzmann equation at a constant relaxation time, on r²SCAN's bands with spin–orbit coupling", "program": "The DFT code and BoltzTraP2 26.3.1", "known_error": "In our only tests with gaps over 1 eV in r²SCAN, on three oxides and TiCoSb, whose gaps reach 2.2 eV, it fell short of all 14 measured coefficients, typically by a third. Our checks add no k-points between the lines that a note describes, so a value can occasionally be off by several times what they show, above all where many bands cross near an edge, as in a supercell."}, "notes": ["Each mass is that of one parabolic band with as many holes and the same conductivity or Seebeck coefficient.", "While one sign of carrier conducts, the coefficient depends on how the relaxation time changes with energy, and not on its length. The second set of values has scattering in proportion to the density of states, which in doped crystals missed measurements by more, nearly always falling short, and sometimes had the wrong sign.", "The highest power factor is sought among the dopings of 10¹⁷ to 10²¹ per cm³ that give the coefficient the carriers' own sign, and leave the Fermi level within 0.5 eV of the gap.", "Doping only moves the Fermi level in the static crystal's bands, which is crude at 10²¹ per cm³. Phonon drag and polarons are left out, and whether the crystal can be so doped or so heated isn't calculated.", "The remaining notes are on the crystal's structure and ground state.", "r²SCAN puts Cu's and Ag's filled d levels too high, so such a compound's gap is typically 0.6 to 1.1 eV too narrow, and can close."], "caution": "Some of these results are doubtful; see the notes after them.", "structure": {"cell": {"a": 5.2, "c": 10.667}, "sites": [["Cu", "1a", 0, 0, 0], ["Ga", "1b", 0.5, 0.5, 0.5], ["Ga", "4m", 0, 0.5, 0.2459], ["S", "4n", 0.24, 0.24, 0.3822], ["S", "4n", 0.2547, 0.2547, 0.876]], "relaxed_in": "r²SCAN", "starting_structure": "a calculated one, made by putting other elements into a structure from the Materials Project or the Crystallography Open Database and relaxing it with the learned potential PET-OMat"}, "values": {"net_doping_per_cm3": [1e+18, 1e+19, 1e+20, 1e+21], "seebeck_coefficient_microvolt_per_K": {"300 K": [686, 488, 293, 111], "600 K": [755, 557, 358, 162], "900 K": [773, 584, 386, 186]}, "seebeck_coefficient_with_scattering_by_density_of_states_microvolt_per_K": {"300 K": [632, 435, 246, 84], "600 K": [720, 522, 325, 137], "900 K": [410, 557, 363, 168]}, "seebeck_coefficient_by_axis_microvolt_per_K": {"a": {"300 K": [687, 489, 294, 111], "600 K": [755, 556, 358, 162], "900 K": [775, 583, 385, 184]}, "c": {"300 K": [591, 394, 209, 165], "600 K": [794, 596, 405, 244], "900 K": [580, 674, 481, 290]}}, "conductivity_over_relaxation_time_1e18_per_ohm_m_s": {"300 K": [0.012, 0.12, 1.2, 12], "600 K": [0.011, 0.11, 1.1, 11], "900 K": [0.01, 0.1, 1.0, 9.5]}, "conductivity_over_relaxation_time_by_axis_1e18_per_ohm_m_s": {"a": {"300 K": [0.018, 0.18, 1.8, 18], "600 K": [0.017, 0.17, 1.7, 16], "900 K": [0.015, 0.15, 1.5, 14]}, "c": {"300 K": [0.00029, 0.0029, 0.024, 0.14], "600 K": [0.00021, 0.0021, 0.021, 0.22], "900 K": [0.00031, 0.0026, 0.026, 0.28]}}, "undoped_seebeck_coefficient_microvolt_per_K": {"900 K": -637}, "undoped_seebeck_coefficient_with_scattering_by_density_of_states_microvolt_per_K": {"900 K": -722}, "undoped_seebeck_coefficient_by_axis_microvolt_per_K": {"a": {"900 K": -571}, "c": {"900 K": -822}}, "undoped_conductivity_over_relaxation_time_1e18_per_ohm_m_s": {"900 K": 0.0024}, "undoped_conductivity_over_relaxation_time_by_axis_1e18_per_ohm_m_s": {"a": {"900 K": 0.0026}, "c": {"900 K": 0.0019}}, "undoped_carriers_of_each_sign_per_cm3": {"900 K": 2.4e+16}, "fermi_level_below_the_valence_band_top_eV": {"300 K": [-0.14, -0.08, -0.01, 0.08], "600 K": [-0.33, -0.21, -0.09, 0.05], "900 K": [-0.54, -0.37, -0.18, 0.02]}, "conductivity_mass_in_electron_masses": {"300 K": [2.3, 2.3, 2.3, 2.3], "600 K": [2.5, 2.5, 2.5, 2.6], "900 K": [2.8, 2.8, 2.8, 3.0]}, "seebeck_mass_in_electron_masses": {"300 K": [4.5, 4.5, 4.5, 4.1], "600 K": [3.8, 3.8, 3.8, 3.4], "900 K": [3.1, 3.1, 3.1, 2.8]}, "highest_power_factor_over_relaxation_time_1e10_W_per_m_K2_s": {"300 K": 16, "600 K": 29, "900 K": 33}, "doping_at_that_power_factor_per_cm3": {"300 K": 6e+20, "600 K": 8e+20, "900 K": 1e+21}, "seebeck_coefficient_at_that_power_factor_microvolt_per_K": {"300 K": 154, "600 K": 178, "900 K": 189}, "gap_of_these_bands_eV": 1.36}, "ground_state": {"method": "r²SCAN", "program": "dft", "energy_above_hull_meV_per_atom": 6, "magnetic_order": "none"}, "notes_on_the_results": {"notes": ["The bands have a gap of 1.36 eV, against a gap of 1.39 eV without spin–orbit coupling.", "Within 0.3 eV of their top, the valence bands have maxima at A (one valley), at A (one valley, 0.04 eV lower) and at Γ (one valley, 0.19 eV lower). Valleys with a barrier of under 15 meV between them count as one. Where two bands cross, the interpolation can make the crossing look like a valley.", "The sums count the calculated bands' states within 1.2 eV of the band edges, with BoltzTraP2's limit on the Fermi function's argument (fd._FD_XMAX) set to 60. For the second set, our script finds the mean squared velocity at each energy in bins of 0.005 meV, on up to eight randomly shifted k-meshes.", "BoltzTraP2 interpolated the bands from 495 k-points that symmetry leaves distinct, and misses further points near the edges by about 1 meV. The crystal's lattice planes lie up to 10.7 Å apart, so each k-point near a band edge was put on a line of 16 across the zone, at right angles to those planes. As a check, the sums were repeated with lines of half as many, and with a Fourier series that is smoother from one line to the next, each time with other random shifts. That changes the given tables of Seebeck coefficients and conductivities by 2% or less, with a coefficient's size taken as at least 86 μV/K and at most 500.", "At 900 K and light doping, the undoped crystal's own electrons and holes shrink the second set's values. Those values then hang on the gap.", "The undoped values hang on the gap, and the coefficient above all on the assumption that electrons and holes have the same relaxation time. At 900 K they hold only for a perfect crystal, since a real one's defects can outnumber so few carriers. At 300 and 600 K so few carriers cross the gap that they aren't given.", "The values without an axis are for grains of all orientations side by side. It can conduct under 5% as well along c as it does at best, so the coefficient there is of little use, and a few carriers of the other sign can set it.", "The remaining notes are on the crystal's structure and ground state.", "The crystal lies 6 meV per atom above another structure of this formula, one built by analogy with a form of CuIn₅Te₈, in space group C2."]}, "run_times": {"this_property": ["r²SCAN+SOC single point with band energies, 3 runs (14 atoms, 36 k-points): from 20 s (bands at 24 k-points) to 38 s (bands at 73 k-points) on 16 vCPUs (AMD EPYC), summing to 94 s.", "r²SCAN+SOC single point with band energies, 2 runs (14 atoms, 36 k-points): 73 s (bands at 178 k-points) and 3.8 min (bands at 179 k-points) on 16 vCPUs (Intel Xeon).", "BoltzTraP2, band interpolation and Boltzmann transport, 3 runs (14 atoms, 22 bands): from 18 s (264 irreducible k-points) to 25 s (495 irreducible k-points) on 4 vCPUs (AMD EPYC), summing to 65 s.", "BoltzTraP2, band interpolation and search for valleys (14 atoms, 22 bands, 144 irreducible k-points): 3 s on 4 vCPUs (Intel Xeon).", "Together these used 1.8 vCPU-hours."]}}